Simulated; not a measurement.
{"formula": "PdH2I4", "space_group": "P-1", "property": "effective masses", "method": {"name": "r²SCAN+rVV10 without spin–orbit coupling or phonons, as the bare bands' conductivity masses, averaged over each edge's carriers at 300 K", "program": "The DFT code and BoltzTraP2 26.3.1"}, "notes": ["A carrier's mass is the harmonic mean over directions.", "The distance to the next band is the least at one k-point, among the states within 0.1 eV of the edge.", "Spin–orbit coupling on its heavy atoms can change the masses markedly.", "Values are capped at 50 mₑ. A heavier mass is only rough, and the interpolation's noise can make it far too light.", "Coordinates of k are in the reciprocal axes of the conventional cell."], "caution": "Some of these results are doubtful; see the notes after them.", "structure": {"cell": {"a": 3.947, "b": 4.528, "c": 13.68, "alpha": 95.37, "beta": 95.48, "gamma": 118.22}, "sites": [["Pd", "1a", 0, 0, 0], ["H", "2i", 0.416, 0.8766, 0.3013], ["I", "2i", 0.5181, 0.6559, 0.3738], ["I", "2i", 0.3368, 0.7723, 0.8793]], "relaxed_in": "r²SCAN+rVV10", "starting_structure": "a calculated one from the Alexandria database"}, "values": {"electron_mass_mₑ": 1.2, "electron_masses_by_direction_mₑ": {"at 2° from a": 0.47, "at 16° from [111]": 2.6, "at 33° from the normal to the ac plane": 11}, "electron_density_of_states_mass_mₑ": 2.9, "effective_density_of_conduction_states_at_300_K_per_cm3": 1.2e+20, "conduction_bottom_at": "near k = (0.24, −0.6, 0.39)", "distance_to_the_next_conduction_band_eV": 2.63, "hole_mass_mₑ": 1.4, "hole_masses_by_direction_mₑ": {"at 17° from the normal to the ac plane": 0.68, "at 14° from a": 1.4, "normal to the ab plane": "over 50"}, "hole_density_of_states_mass_mₑ": 2.6, "effective_density_of_valence_states_at_300_K_per_cm3": 1.1e+20, "valence_top_at": "zone-boundary point k = (0, 0, 0.5)", "distance_to_the_next_valence_band_eV": 0.21}, "ground_state": {"method": "r²SCAN+rVV10", "program": "dft", "energy_above_hull_meV_per_atom": 60, "magnetic_order": "none"}, "notes_on_the_results": {"notes": ["Holes, whose edge lies at the zone-boundary point k = (0, 0, 0.5): 0.68 mₑ at 17° from the normal to the ac plane, 1.38 at 14° from a and 150 normal to the ab plane, with a harmonic mean of 1.36. Their density-of-states mass, with all bands and valleys, is 2.62 mₑ. At the edge's own wavevector, the next band lies 0.30 eV lower. Among the states within 0.1 eV of the edge, that vertical distance falls to about 0.21 eV.", "The gap of these bands, 0.82 eV, is well under HSE06's with spin–orbit coupling, 1.47, so their edges may be other states than the real ones, or have other shapes.", "The remaining notes are on the crystal's structure and ground state.", "The crystal's relaxation moved far from the starting structure.", "In our tests on compounds of Rh, Ir, Pd, Pt or Au with oxygen or a halogen, so narrow a gap in r²SCAN+rVV10 was typically 45 to 65% narrower than HSE06's, which may itself be too wide."], "on_the_method": {"known_error": "These bands' gap is far from HSE06's, which our tests don't cover, and a light band's mass can then be off by a factor of two or more."}}, "run_times": {"this_property": ["r²SCAN+rVV10 single point with band energies, 5 runs (7 atoms, 112 k-points): from 5 s (bands at 254 k-points) to 18 s (bands at 320 k-points) on 16 vCPUs, summing to 65 s.", "r²SCAN+rVV10 single point with band energies (7 atoms, 112 k-points, bands at 1 k-point): 13 s on 4 vCPUs (Intel Xeon).", "BoltzTraP2, band interpolation and Boltzmann transport (7 atoms, 4 bands, 653 irreducible k-points): 12 s on 4 vCPUs (Intel Xeon).", "Together these used 19 vCPU-minutes."]}}